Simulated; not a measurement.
{"formula": "In6SnBi2", "space_group": "Amm2", "property": "orbital make-up of the electronic states", "method": {"name": "r²SCAN+rVV10, with Löwdin's projections of the states", "program": "our DFT code", "known_error": "In our tests on 61 crystals, our DFT code and VASP agreed within 0.05 eV on a centre and 1 point on a share nine times in ten, but another choice of orbitals often changes a share by 10 to 60% of itself, and typically moves a centre by 0.1 eV, or by 0.3 for an early metal's d and 0.7 for a metal's p."}, "notes": ["Our DFT code projects the states on free atoms' orbitals, made orthogonal by Löwdin's method, and our own script averages over energy, so counts and shares are approximate.", "A shell's centre is the mean energy of the middle 80% of its filled states, over all its element's atoms, and its marks are the means around their 10% and 90% points. Its count includes its share of the bonds, so a formally empty shell has one too.", "Energies are from the Fermi level, and states are counted down to −17 eV. A shell may have gaps between its marks, so its centre is a mean and needn't be a level. Weight in a distant band can pull a mark far out, and the centre too.", "Densities of states are of both spins, and are converged to about 5%, except beside narrow peaks and in dips. Those at the Fermi level are averaged over about 0.1 eV, so beside a steep edge they take in its tail.", "The rest of the states lies in shells that aren't named, such as most elements' outer s, or in no orbital, as between the atoms.", "These states are calculated without spin–orbit coupling, which would split Bi 6p, In 5p and Sn 5p."], "values": {"filled_shells": {"In 5s": {"electrons_per_atom": 1.4, "centre_eV": -4.56, "lower_mark_eV": -7.8, "upper_mark_eV": -1.0}, "In 5p": {"electrons_per_atom": 1.6, "centre_eV": null, "lower_mark_eV": null, "upper_mark_eV": -0.6}, "Sn 5s": {"electrons_per_atom": 1.4, "centre_eV": -7.06, "lower_mark_eV": -9.3, "upper_mark_eV": -2.2}, "Sn 5p": {"electrons_per_atom": 2.6, "centre_eV": -3.2, "lower_mark_eV": -6.8, "upper_mark_eV": -0.7}, "Bi 6s": {"electrons_per_atom": 1.7, "centre_eV": -10.77, "lower_mark_eV": -11.8, "upper_mark_eV": -4.6}, "Bi 6p": {"electrons_per_atom": 3.1, "centre_eV": -2.9, "lower_mark_eV": -6.3, "upper_mark_eV": -0.6}}, "states_at_the_fermi_level_per_eV_per_atom": 0.41, "mean_states_per_eV_per_atom_in_ranges_from_the_fermi_level": {"−1.5 to 0 eV": 0.46, "−0.3 to 0 eV": 0.43, "0 to 0.3 eV": 0.45, "0 to 1.5 eV": 0.46}, "shares_at_the_fermi_level_percent": {"In 5p": 40, "Bi 6p": 22, "In 5s": 22, "Sn 5p": 8, "Bi 6s": 2, "Sn 5s": 2, "the rest": 3}, "states_at_the_fermi_level_per_eV_per_atom_of_its_element": {"In 5s": 0.13, "In 5p": 0.25, "Sn 5s": 0.083, "Sn 5p": 0.3, "Bi 6s": 0.042, "Bi 6p": 0.41}}, "structure": {"cell": {"a": 4.437, "b": 15.881, "c": 7.398}, "sites": [["In", "2a", 0, 0, 0], ["In", "2b", 0.5, 0, 0.3075], ["In", "4d", 0, 0.206, 0.4079], ["In", "4e", 0.5, 0.131, 0.6841], ["Sn", "2a", 0, 0, 0.5868], ["Bi", "4e", 0.5, 0.1661, 0.0925]], "relaxed_in": "r²SCAN+rVV10", "starting_structure": "a calculated one from the Alexandria database"}, "ground_state": {"method": "r²SCAN+rVV10", "program": "our DFT code", "energy_above_hull_meV_per_atom": 65, "magnetic_order": "none"}, "notes_on_the_results": {"notes": ["Part of In 5p lies far down, among the s bands, which pull its lower mark down to −10.0 eV, and can pull its centre too, which comes out at −3.64 eV, so neither is given as a value.", "Within 1.5 eV of the Fermi level the density of states, per eV and atom and averaged over about 0.1 eV, is highest (0.52) at +1.35 eV. Within 1.5 eV of the Fermi level it is lowest (0.37) at +0.60 eV."]}, "run_times": {"this_property": ["Our DFT code, r²SCAN+rVV10 single point with density of states (9 atoms, 288 k-points, 1,500-point k-mesh for the density of states): 1.8 min on 16 vCPUs (Intel Xeon)."]}}